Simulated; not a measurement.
{"formula": "Sr2PuO5", "space_group": "C2/c", "property": "relaxed structure and formation energy", "method": {"name": "r²SCAN+U (U = 1 eV on Pu)", "program": "dft", "known_error": "On 18 oxides and halides of Np and Pu in our tests, each left out of the fit of its elements' energies, it missed measured formation enthalpies by 0.04 eV per atom on average, but, partly against estimated enthalpies, it put some halides 0.05 to 0.27 too low."}, "notes": ["A learned potential took the relaxation's first steps, and DFT finished it. No distortion of lower symmetry was looked for, except any that an order of spins or orbitals brings, so the crystal may be unstable against one.", "The values with spin–orbit coupling rest on a further run, with no atom moved and the spins started along c. All the others leave it out.", "The hull is built from a list of measured and predicted phases of these elements, in the same method. Most of those were relaxed by a learned potential and then loosely by DFT, which in a few left the potential's cell as it was.", "The energies of the metals with a U, and of O₂, F₂ and Cl₂, each have a shift that is fitted to measured formation enthalpies.", "The density takes Pu's mass number as 244.", "A label such as O1 counts that element's sites, in the structure's order.", "The formation energy is relative to fcc Sr (ferromagnetic in r²SCAN, unlike the real metal; the moments lower that metal by about 8 meV per Sr atom), Pu's fitted energy and O₂'s fitted energy.", "The moments on plutonium are the spins alone, without the orbital moment, which opposes the spin and is usually as large or larger. The real moments on plutonium, and their order, may be quite different, or they may vanish.", "Plutonium has no stable isotope, so this crystal is radioactive.", "Its gap is called direct or indirect in the zone of the magnetic cell, which is twice as large as the crystal's primitive cell and folds its bands.", "The formation energy isn't corrected for spin–orbit coupling.", "In our tests on NpO₂ and PuO₂, the gap in r²SCAN+U was 0.9 to 1.4 eV too narrow (against the measured gaps in McCleskey et al., J. Appl. Phys. 113, 013515, 2013).", "With spin–orbit coupling a gap in r²SCAN+U is usually too narrow, so it needn't be nearer the real one than the gap without.", "r²SCAN+U can choose the wrong magnetic order, or give one to a crystal that really has none."], "caution": "Some of these results are doubtful; see the notes after them.", "values": {"formation_energy_eV_per_atom": -3.071, "energy_above_hull_meV_per_atom": 0, "band_gap_eV": 1.42, "gap_is_direct": true, "least_direct_gap_eV": 1.42, "density_g_per_cm3": 6.48, "volume_Å3_per_atom": 16.0, "magnetic_order": "antiferromagnetic", "kind_of_order_is_decided_in_this_method": true, "net_moment_μB_per_formula_unit": 0.0, "band_gap_with_spin_orbit_eV": 1.31, "dimensions_of_bonding": 3, "is_polar": false, "nearest_neighbours_Å": {"Pu–O": 1.94, "Sr–O": 2.45}, "neighbours": {"Sr": "7 O at 2.45 to 2.76 Å", "Pu": "6 O (2 at 1.94, 2 at 2.08 and 2 at 2.21 Å) [PuO₆ octahedron, uneven bonds, angles 83 to 97°]", "O1": "2 Pu at 2.21 Å (135° apart) and 2 Sr at 2.57 Å", "O2": "1 Pu at 1.94 Å and 3 Sr (1 at 2.53, 1 at 2.68 and 1 at 2.76 Å)", "O3": "1 Pu at 2.08 Å and 3 Sr (1 at 2.45, 1 at 2.46 and 1 at 2.64 Å)"}, "shortest_distances_of_other_pairs_Å": {"Sr–Sr": 3.65, "Sr–Pu": 3.67}, "lowest_mixture_of_other_formulas": [{"formula": "Sr3PuO6", "space_group": "R-3", "share_of_atoms": 0.469, "formation_energy_eV_per_atom": -3.084, "structure_is_from": "Alexandria"}, {"formula": "Sr5Pu5O18", "space_group": "P-1", "share_of_atoms": 0.438, "formation_energy_eV_per_atom": -3.198, "structure_is_by_analogy": true}, {"formula": "SrO2", "space_group": "C2/c", "share_of_atoms": 0.094, "formation_energy_eV_per_atom": -2.196, "structure_is_from": "OQMD"}], "energy_above_that_mixture_meV_per_atom": -20}, "structure": {"cell": {"a": 11.717, "b": 5.67, "c": 8.172, "beta": 109.42}, "sites": [["Sr", "8f", 0.1687, 0.4605, 0.3333], ["Pu", "4a", 0, 0, 0], ["O", "4e", 0, 0.1487, 0.25], ["O", "8f", 0.1316, 0.2202, 0.0257], ["O", "8f", 0.1366, 0.2464, 0.6016]], "relaxed_in": "r²SCAN+U (U = 1 eV on Pu)", "before_relaxation": {"source": "a calculated one from the Alexandria database", "space_group": "C2/c", "cell": {"a": 11.833, "b": 5.73, "c": 8.198, "beta": 109.64}, "sites": [["Sr", "8f", 0.1692, 0.4617, 0.3328], ["Pu", "4a", 0, 0, 0], ["O", "4e", 0, 0.1407, 0.25], ["O", "8f", 0.1299, 0.2255, 0.0255], ["O", "8f", 0.137, 0.2441, 0.6012]]}}, "notes_on_the_results": {"notes": ["Through its 7 O, Sr shares edges with 6 Sr and 3 Pu, and corners with 1 Sr and 2 Pu. Through its 6 O, Pu shares edges with 6 Sr, and corners with 4 Sr and 2 Pu (Pu–O–Pu 135°).", "The SrO₂ in the mixture lies 9 meV per atom below a measured form, which is in space group I4/mmm (COD 1010114).", "Another structure of this formula, one built by analogy with a form of Sr₂UO₅, in space group P2_1/c, lies 3 meV per atom above the crystal, which counts as a tie, and has nearly the same volume.", "Occupations of the f shells' natural orbitals, out of 1 for each spin, with U = 1 eV on Pu: Pu, majority 0.99, 0.98, 0.56, 0.44, 0.27, 0.21, 0.18 and minority 0.36, 0.27, 0.20, 0.15, 0.14, 0.07, 0.00. These 5f orbitals are found without spin–orbit coupling, which would mix them, so the real states are combinations of them.", "The electrons with a U may settle in several states, and this is the lowest that a search found in this cell.", "Its band edges weren't searched for again with spin–orbit coupling, so its gap with that may be too wide."]}, "run_times": {"relaxation_and_ground_state": ["The learned potential PET-OMat, first guess at the structure, which DFT may not use (16 atoms): 13 s on 4 vCPUs (Intel Xeon).", "r²SCAN+U single point, 8 runs (16 atoms): from 8 s (36 k-points, light settings) to 66 s (36 k-points, spin-polarised) on 4 vCPUs, summing to 4.5 min.", "r²SCAN+U single point, 13 runs (spin-polarised): from 21 s (32 atoms, 18 k-points, light settings) to 1.9 min (32 atoms, 24 k-points, light settings) on 16 vCPUs, summing to 9.3 min.", "r²SCAN+U search for the lowest filling of the orbitals, 2 runs (spin-polarised, light settings): 18 s (16 atoms, 15 k-points) and 81 s (32 atoms, 8 k-points) on 4 vCPUs.", "r²SCAN+U relaxation (16 atoms, 36 k-points, spin-polarised, 7 steps): 91 s on 16 vCPUs (Intel Xeon).", "r²SCAN+U single point with band energies, 3 runs (32 atoms, spin-polarised): from 43 s (12 k-points, bands at 11 k-points) to 2.8 min (120 k-points, bands at 18 k-points) on 16 vCPUs (Intel Xeon), summing to 6.3 min.", "r²SCAN+U+SOC single point with band energies (32 atoms, 12 k-points, bands at 11 k-points): 11 min on 16 vCPUs (Intel Xeon).", "Together these used 8.0 vCPU-hours."]}}